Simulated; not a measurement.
{"formula": "Ag2ZnGeSe4", "space_group": "I-4", "property": "point defect", "of": {"defect": "Zn on Ge's site"}, "method": {"name": "HSE06 supercell at one k-point, with the atoms held where r²SCAN left them after a search in PBEsol, and corrected for its size", "program": "VASP 6.6.1, with our DFT code for the band gap and the permittivities, and pydefect 0.10.1 for the correction", "known_error": "This sort of defect wasn't checked systematically, but donors' levels deeper than 0.1 eV were 0.3 eV from measured ones on average, and anion vacancies' 0.5 eV."}, "notes": ["Charges from +2 to −2 were calculated, in a supercell of 48 atoms whose images lie 11.0 Å apart. There, at one mean-value k-point, away from Γ, VASP relaxed 16 defect structures with PBEsol, and then, with r²SCAN, the best at each charge that the defect held. A relaxation stops, often at its first step in the second functional, once it is predicted to gain under 4 meV more in the first or 8 meV in the second, and that gain is counted. One that runs out of steps may have up to 50 meV left. The size correction (after Kumagai and Oba) uses a static permittivity of 11.1 to 11.2 by axis.", "Each charge's spin was chosen at a k-point that splits degenerate levels, and in PBEsol unless another came close there, so a higher one may be the true one. Only the nearest neighbours are listed, so longer bonds may be left out.", "The remaining notes are on the crystal's structure and ground state.", "r²SCAN puts Cu's and Ag's filled d levels too high, so such a compound's gap is typically 0.6 to 1.1 eV too narrow, and can close."], "caution": "Some of these results are doubtful; see the notes after them.", "values": {"host_band_gap_eV": 1.26, "stable_charges": [0, -1, -2], "further_charges_may_be_stable": true, "transition_levels": [{"charges": "0/-1", "above_valence_band_eV": null, "below_conduction_band_eV": null}, {"charges": "-1/-2", "above_valence_band_eV": 0.65, "below_conduction_band_eV": 0.6}]}, "structure": {"cell": {"a": 6.005, "c": 11.012}, "sites": [["Ag", "2a", 0, 0, 0], ["Ag", "2c", 0, 0.5, 0.25], ["Zn", "2b", 0, 0, 0.5], ["Ge", "2d", 0, 0.5, 0.75], ["Se", "8g", 0.2171, 0.2576, 0.6261]], "relaxed_in": "r²SCAN", "starting_structure": "a guess, made by putting other elements into another crystal's structure, and relaxing or resizing it with learned potentials"}, "ground_state": {"method": "r²SCAN", "program": "our DFT code", "energy_above_hull_meV_per_atom": 0, "magnetic_order": "none"}, "notes_on_the_results": {"notes": ["VASP then ran HSE06 on five of the defect's structures and on the perfect cell, with the atoms held. Those are the states that were stable in r²SCAN or might become so, and the hybrid hasn't tested any other charge. The valence-band top is the perfect cell's highest level, moved by r²SCAN's step from its k-point to the true top, and the gap of 1.3 eV is HSE06's by our DFT code.", "A carrier that is widely spread in r²SCAN isn't shown to be localised in the hybrid. In so small a cell its exchange with itself and the size correction then make its level too deep, so that isn't settled. In our tests such acceptors came out 0.15 to 0.35 eV deeper than measured.", "A charge of +1 isn't counted, since its last carriers may belong to the host, and stay near the defect only in so small a cell. But it may be a real state of the defect.", "As the Fermi level rises through the gap, the defect's charge seems to go from +1 to 0, then −1, then −2. (+1/0) isn't settled, and came out 0.11 eV above the valence-band top and 1.15 eV below the conduction-band bottom. (0/−1) isn't settled, and came out 0.29 eV above the valence-band top and 0.97 eV below the conduction-band bottom. (−1/−2) lies 0.65 eV above the valence-band top and 0.60 eV below the conduction-band bottom.", "Counting from the valence-band top, the study from r²SCAN's energies, in the same gap, has (0/−1) at 0.11 eV; (−1/−2) at 0.82 eV. Not all of that study's levels are settled.", "At a charge of −2, it has 4 Se at 2.43 Å, where Ge had 4 Se at 2.38 Å. At a charge of −1, with one unpaired electron and 44% of the atoms' spin on four Se, it has 4 Se at 2.42 to 2.46 Å, where Ge had 4 Se at 2.38 Å. At a charge of 0, with two unpaired electrons and 47% of the atoms' spin on six Se, it has 4 Se at 2.42 to 2.45 Å, where Ge had 4 Se at 2.38 Å. At a charge of +1, with one unpaired electron and 60% of the atoms' spin on three Se and two Ag, it has 4 Se at 2.34 to 2.55 Å, where Ge had 4 Se at 2.38 Å, and lies 0.6 Å off the site, and 2 Se atoms have moved 0.7 to 0.8 Å off their sites, and two Se have formed a bond of 2.49 Å."]}, "run_times": {"this_property": ["Our DFT code, r²SCAN single point (8 atoms, 4×4×4 k-mesh): 9 s on 4 vCPUs (AMD EPYC).", "Our DFT code, HSE06 single point with band energies (8 atoms, 75 k-points, bands at 2 k-points): 84 s on 16 vCPUs (AMD EPYC).", "Our DFT code, r²SCAN single point with band energies (8 atoms, 5×5×5 k-mesh, bands at 4 k-points): 14 s on 4 vCPUs (AMD EPYC).", "Our DFT code, r²SCAN DFPT Γ-point phonons, permittivity and Born charges with their ground state (8 atoms, 200 k-points, further k-points of its own for the field's response): 1.9 min on 16 vCPUs (AMD EPYC).", "pydefect, finite-size charge corrections, 19 runs: 2 to 3 s each on 4 vCPUs, summing to 40 s.", "Its runs, timed or not, include those on the perfect crystal, and the semilocal search for the defect's structures."]}}